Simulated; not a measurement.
{"formula": "Dy2Cu(SO4)2(TeO3)2", "space_group": "P-1", "property": "magnetic ground state among collinear orders", "method": {"name": "r²SCAN+U (U = 3 eV on Cu)", "program": "our DFT code", "known_error": "It can choose the wrong order, or give one to a crystal that really has none, and on three antiferromagnets of divalent Cu in our tests, r²SCAN with a U made the strongest coupling 1.3 to 1.9 times the measured one. Its competing phases and elements may have used one too. Put on one zero, their energies agreed within 0.13 meV per atom in nine of ten, but about one magnetic run in fifty ended in another state."}, "notes": ["The moments are spins alone, and a site's is that within a sphere whose radius is about 0.4 of its atom's shortest bond.", "A label such as O4 counts that element's sites, in the structure's order.", "The values with spin–orbit coupling rest on a further run, with no atom moved and the spins started along c. All the others leave it out. That run, and the one without it on the same k-points, are VASP's in r²SCAN+U, since our DFT code can't add it with our PAW files that hold 4f electrons in the core. VASP's hold them there too.", "Dy is calculated as trivalent, with its 4f electrons held in the core, so their moment and levels are left out. Its PAW file is pslibrary's, regenerated with an added f projector that was set by agreement with VASP.", "VASP's runs for spin–orbit coupling didn't start from the ground state's filling of the orbitals, and with a U they may have ended in others.", "In our tests on ten oxides and oxychlorides of divalent Cu, the gap in r²SCAN with a U missed measured ones by 0.4 eV on average, and was from 1.0 too narrow to 0.4 too wide.", "The ground state's values with spin–orbit coupling are our DFT code's without it, plus the changes that VASP finds in r²SCAN+U, since our DFT code can't add it with our PAW files that hold 4f electrons in the core."], "caution": "Some of these results are doubtful; see the notes after them.", "values": {"magnetic_order_without_4f_moments": "antiferromagnetic", "kind_of_order_is_decided_in_this_method": true, "net_moment_without_4f_moments_μB_per_formula_unit": 0.0, "site_moments_without_4f_moments_μB": {"Cu": [0.72, -0.72], "O4": [0.06, -0.06], "O6": [0.05, -0.05]}, "with_spin_orbit": {"sizes_of_spin_moments_without_4f_moments_μB": {"Cu": 0.75}}, "without_it_on_the_same_k_points": {"sizes_of_spin_moments_without_4f_moments_μB": {"Cu": 0.75}}, "list_of_orders": [{"order": "the ground state's order (spins opposed in all of the Cu–Cu pairs at 5.17 Å, all at 7.83 Å and all at 8.11 Å)", "energy_meV_per_magnetic_atom": -1.8}, {"order": "spins opposed in all of the Cu–Cu pairs at 5.17 Å, none at 7.83 Å and none at 8.11 Å", "energy_meV_per_magnetic_atom": -1.8}, {"order": "spins opposed in all of the Cu–Cu pairs at 5.17 Å, all at 7.83 Å and none at 8.11 Å", "energy_meV_per_magnetic_atom": -1.7}, {"order": "spins opposed in all of the Cu–Cu pairs at 5.17 Å, none at 7.83 Å and all at 8.11 Å", "energy_meV_per_magnetic_atom": -1.7}, {"order": "parallel spins", "energy_meV_per_magnetic_atom": 0}]}, "structure": {"cell": {"a": 5.166, "b": 7.83, "c": 8.11, "alpha": 62.54, "beta": 74.03, "gamma": 85.27}, "sites": [["Dy", "2i", 0.0673, 0.2503, 0.5204], ["Cu", "1a", 0, 0, 0], ["Te", "2i", 0.4915, 0.7274, 0.1539], ["S", "2i", 0.2556, 0.7468, 0.7504], ["O", "2i", 0.1403, 0.7459, 0.9366], ["O", "2i", 0.1452, 0.5843, 0.74], ["O", "2i", 0.1767, 0.9214, 0.5927], ["O", "2i", 0.2517, 0.9274, 0.1579], ["O", "2i", 0.2531, 0.5593, 0.3893], ["O", "2i", 0.2724, 0.1873, 0.7549], ["O", "2i", 0.4488, 0.2606, 0.2865]], "relaxed_in": "r²SCAN+U (U = 3 eV on Cu)", "starting_structure": "a measured one from the Crystallography Open Database"}, "ground_state": {"method": "r²SCAN+U", "program": "our DFT code", "energy_above_hull_meV_per_atom": 0}, "notes_on_the_results": {"notes": ["By their coarse meshes of k-points, the list's energies can be several meV off.", "Spins are opposed in all of the Cu–Cu pairs at 5.17 Å. The spins form alternating (111) layers, 4.4 Å apart.", "This is the lowest state found from nine collinear starts. The list's distances and energies, per Cu, are from rougher runs with fewer k-points, on the structure relaxed from parallel spins. With the full k-points, and relaxed only where that promised a gain, this state lies 1.8 meV per Cu below parallel spins. Relaxing this order promised next to no gain, so its structure is the one to which the parallel start relaxed. The list leaves out further states, from 0.0 up.", "The electrons with a U may settle in several states, and this is the lowest that a search found in this cell."]}}